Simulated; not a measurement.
{"material": "amorphous Al₅₅Si₂₆P₁₉ oxide", "nominal_atomic_percent": {"Al": 19.5, "O": 64.54, "P": 6.74, "Si": 9.22}, "how_its_cells_were_made": "The learned potential PET-MAD-S 1.6 cooled 6 melts of about 99 atoms (starting temperature 3300 to 4300 K) at 74 to 94 K/ps, with its pressure corrected to DFT's, to 45% of their starting temperature, and then to 300 K in a few ps. VASP, in r²SCAN+rVV10 without spin, then relaxed each glass's atoms and volume at 0 K. Springs kept the hot anions from pairing. So fast a quench leaves more disorder than a real glass has, and the composition may really crystallise or unmix.", "cell": "Number 2 of 6. One cell's values scatter about the glass's.", "atoms_in_the_cell": {"Al": 19, "O": 64, "P": 7, "Si": 9}, "structure": {"method": "A learned potential's quench, last relaxed in r²SCAN+rVV10 by our DFT code.", "cubic_cell_side_angstrom": 10.733, "positions_angstrom": {"Al": [[5.36, 5.43, 8.86], [6.21, 9.1, 1.39], [2.42, 8.89, 1.76], [1.59, 3.73, 10.47], [3.7, 1.08, 5.76], [4.35, 5.42, 6.44], [8.9, 10.62, 0.66], [9.28, 4.07, 6.71], [9.14, 1.41, 7.02], [2.93, 0.13, 8.25], [6.7, 1.71, 10.23], [5.04, 2.49, 7.71], [9.79, 5.42, 0.98], [9.0, 7.9, 0.23], [0.22, 7.68, 6.93], [5.86, 8.04, 6.68], [1.39, 6.67, 1.18], [0.74, 7.55, 4.18], [3.6, 7.59, 9.75]], "O": [[9.34, 4.87, 10.08], [8.29, 6.89, 3.62], [4.3, 3.73, 2.56], [8.68, 5.41, 7.67], [9.94, 9.59, 10.36], [5.39, 1.96, 6.02], [0.36, 4.22, 6.79], [7.38, 7.38, 6.12], [8.6, 7.19, 9.38], [6.12, 7.73, 2.36], [10.54, 9.04, 7.82], [6.56, 10.64, 10.21], [9.99, 7.46, 5.48], [6.97, 5.22, 9.49], [2.37, 2.05, 5.23], [4.85, 4.98, 4.86], [2.59, 5.37, 6.66], [0.03, 9.14, 3.63], [0.43, 3.31, 3.96], [7.29, 0.78, 4.59], [9.95, 0.71, 8.61], [6.43, 5.21, 2.66], [4.26, 7.88, 5.8], [9.58, 4.52, 2.49], [9.24, 2.87, 8.2], [4.79, 4.19, 7.72], [5.96, 10.65, 2.25], [3.83, 1.23, 1.92], [8.16, 6.45, 1.12], [4.2, 6.03, 9.95], [6.02, 9.03, 8.27], [3.05, 8.24, 8.18], [3.09, 3.07, 0.27], [1.54, 10.53, 9.2], [0.79, 0.76, 3.72], [1.83, 4.33, 8.83], [4.34, 0.39, 4.21], [0.99, 5.02, 0.79], [3.04, 10.18, 6.55], [6.47, 3.09, 3.93], [0.71, 6.38, 7.96], [3.88, 9.52, 2.35], [8.22, 10.68, 6.73], [1.24, 10.16, 1.7], [2.43, 7.87, 0.3], [4.27, 10.56, 9.32], [5.71, 2.51, 0.63], [8.53, 1.52, 10.58], [7.94, 9.16, 0.96], [10.49, 1.64, 5.95], [6.11, 9.68, 5.82], [5.34, 6.51, 7.47], [3.52, 1.62, 7.58], [1.63, 8.01, 5.81], [9.67, 0.2, 2.18], [0.27, 2.55, 10.37], [8.29, 9.3, 4.63], [9.26, 4.59, 4.98], [6.4, 2.08, 8.62], [10.46, 7.14, 0.9], [8.0, 2.69, 6.18], [0.47, 5.8, 3.88], [5.16, 8.67, 10.58], [1.84, 7.52, 2.71]], "P": [[4.52, 0.13, 2.74], [1.39, 5.04, 7.56], [10.27, 4.59, 3.85], [5.54, 9.75, 9.48], [0.22, 10.41, 2.82], [7.44, 10.26, 5.48], [8.39, 5.68, 9.14]], "Si": [[0.03, 10.05, 9.0], [3.03, 8.51, 6.56], [6.79, 2.22, 5.2], [0.84, 1.98, 4.84], [5.45, 4.31, 3.54], [7.21, 6.58, 2.44], [4.26, 2.72, 1.28], [8.44, 7.67, 5.01], [9.75, 2.12, 9.54]]}}, "density": {"method": "The volume that VASP's r²SCAN+rVV10 gave after the learned potential's quench.", "known_error": "It was 4% from the measured density (root mean square) in 45 oxide glasses and dense films.", "g_per_cm3": 2.69}, "thermal_conductivity": {"method": "Calculated by the harmonic theory of Allen and Feldman, in r²SCAN+rVV10 without spin, by our plane-wave PAW DFT code. That relaxed the cell's atoms again at its volume, to 0.003 eV/Å, and found its force constants by perturbation theory, at 500 eV and Γ. They were interpolated to 4×4×4 wavevectors, with the long-ranged forces of the Born charges. A mode's diffusivity sums its couplings to the others by the heat flux, and we gave that sum's delta function a Gaussian's standard deviation of 1.5 meV, which is four spacings of the lower half of the modes. The modes have Bose–Einstein statistics, and the structure is frozen at every temperature. Anharmonicity, the long free paths of sound waves, any electrons' heat and a film's interfaces are left out.", "known_error": "It usually reads low, and it failed its check on films. For about 55 bulk oxide glasses at room temperature, it gave a median 0.8 of the measured value, and 0.65 to 1.1 for eight in ten. About a quarter of those were measured as diffusivities, which we multiplied by our own heat capacities. For 19 oxide and nitride films the median was 0.8 too, but that range was 0.5 to 1.6, and it predicted the changes between one laboratory's films no better than assuming none. In–Zn and In–Ga–Zn oxides read 0.45 to 0.75, and no oxide of Hf or Zr could be checked. Other temperatures are nearly unchecked, and the cold values can be much lower still, as Si₃N₄'s was at 100 K.", "at_300_k_w_per_m_k": 1.04, "along_x_y_and_z_at_300_k_w_per_m_k": [1.02, 1.09, 1.0], "by_temperature_w_per_m_k": {"100 K": 0.491, "150 K": 0.7, "200 K": 0.849, "250 K": 0.958, "300 K": 1.04, "400 K": 1.15, "500 K": 1.21, "600 K": 1.25}}, "dielectric_response": {"method": "Perturbation theory in r²SCAN+rVV10 by our DFT code, on a shifted 2×2×2 mesh, with the ions' part from the harmonic modes at Γ. One soft mode can dominate that part in a cell.", "known_error": "These weren't themselves checked against measurements. In 356 oxide cells both constants were a median 2% above those of a method in VASP, whose static constant erred by about 25% against measured oxides. That one was 1.6 to 1.8 times too high for five of nine films with much La or Zr, and only 0.4 to 0.6 of the four highest measured constants, those of Nb₂O₅, SrTa₂O₆, LaLuO₃ and a bismuth borate.", "electronic_dielectric_constant": 2.44, "static_dielectric_constant": 6.07, "mean_born_charges_e": {"Al": 2.78, "O": -1.66, "P": 3.47, "Si": 3.25}}, "run_times": ["r²SCAN+rVV10 relaxation, perturbation theory with a field and Allen–Feldman sums in our DFT code (99 atoms): 339 s on 16 vCPUs (AMD EPYC)."]}